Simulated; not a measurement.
{"formula": "MnAu4Zn5", "space_group": "P4/mmm", "property": "electric field gradients and quadrupole couplings", "method": {"name": "r²SCAN", "program": "dft", "known_error": "These runs use the DFT code's usual PAW data, as the ground state did."}, "notes": ["The gradients are for atoms at rest. Vzz is the tensor's principal value of largest size. A coupling is the size of eQVzz/h, for the isotope's tabulated quadrupole moment Q (Stone, IAEA, INDC(NDS)-0833, 2021). A site's number counts its element's sites in the structure's order.", "Spin–orbit coupling is left out, which can move the gradients at and beside Au. In our tests it moved some heavy elements' by next to nothing, and Bi's in Bi₂Se₃ by over half.", "The gradients are those of the magnetic state, whose order, uneven filling of the orbitals or slight distortion can give a site a gradient or an asymmetry that the structure's symmetry forbids. Where it makes a site's atoms differ, the largest is given. An NQR line leaves out the hyperfine field of that order, which would split it.", "The remaining notes are on the crystal's structure and ground state.", "r²SCAN can give a metal moments that are too large, or that the real one lacks, and can choose the wrong order."], "caution": "Some of these results are doubtful; see the notes after them.", "values": {"sites": {"Mn": {"Vzz_1e21_V_per_m2": -0.75, "asymmetry": 0.0, "isotope": "55Mn", "quadrupole_coupling_size_MHz": 5.99, "highest_NQR_line_MHz": 1.8}, "Au1": {"Vzz_1e21_V_per_m2": -8.31, "asymmetry": 0.0, "Vzz_axis": "along c (towards a neighbouring Mn)", "isotope": "197Au", "quadrupole_coupling_size_MHz": 110, "highest_NQR_line_MHz": 55.0}, "Au2": {"Vzz_1e21_V_per_m2": -5.47, "asymmetry": 0.0, "Vzz_axis": "along c (towards a neighbouring Au)", "isotope": "197Au", "quadrupole_coupling_size_MHz": 72.3, "highest_NQR_line_MHz": 36.1}, "Zn1": {"Vzz_1e21_V_per_m2": -0.52, "asymmetry": 0.0, "isotope": "67Zn", "quadrupole_coupling_size_MHz": 1.53, "highest_NQR_line_MHz": 0.46}, "Zn2": {"Vzz_1e21_V_per_m2": -0.39, "asymmetry": 0.0, "isotope": "67Zn", "quadrupole_coupling_size_MHz": 1.15, "highest_NQR_line_MHz": 0.345}, "Zn3": {"Vzz_1e21_V_per_m2": null}}}, "structure": {"cell": {"a": 3.218, "c": 14.863}, "sites": [["Mn", "1a", 0, 0, 0], ["Au", "2g", 0, 0, 0.1923], ["Au", "2g", 0, 0, 0.3969], ["Zn", "1d", 0.5, 0.5, 0.5], ["Zn", "2h", 0.5, 0.5, 0.096], ["Zn", "2h", 0.5, 0.5, 0.2968]], "relaxed_in": "r²SCAN", "starting_structure": "a calculated one from the Alexandria database"}, "ground_state": {"method": "r²SCAN", "program": "dft", "energy_above_hull_meV_per_atom": 36, "magnetic_order": "antiferromagnetic"}, "notes_on_the_results": {"notes": ["In 10²¹ V/m², Vzz comes out as +0.03 (asymmetry 0.00) at Zn3. That isn't given as a value, since it changes much with the k-points.", "At Au1, a coarser mesh of k-points changes the gradient by 9%.", "By Löwdin's projections in the DFT code, Au1's d orbitals hold 9.77 electrons, and dxy + dx²−y² − (dxz + dyz)/2 − dz² is +0.02, with z along the axis of Vzz; Au2's d orbitals hold 9.79 electrons, and dxy + dx²−y² − (dxz + dyz)/2 − dz² is 0.00, with z along the axis of Vzz. These counts move charge from anions to cations, so they compare only between sites with like neighbours, and to about 0.03 electron. A positive imbalance makes Vzz more positive, but uneven p orbitals, which aren't counted, often outweigh it.", "The gradient at Au1 and Au2 is less sure than the known error says. Those of linear gold(I) were 11 to 38% too small, and those of square-planar gold(III) up to 1.9 mm/s off, most of all where the measured one is near zero.", "At Mn, Zn1 and Zn2, a coarser mesh of k-points may change the gradient by up to a quarter, or by 0.04 × 10²¹ V/m² where it is small."]}, "run_times": {"this_property": ["r²SCAN single point with electric field gradients (20 atoms, 588 k-points, spin-polarised): 78 s on 16 vCPUs (Intel Xeon).", "r²SCAN single point with electric field gradients on a coarser k-mesh as a check (20 atoms, 288 k-points, spin-polarised): 2.7 min on 4 vCPUs (Intel Xeon).", "r²SCAN single point (20 atoms, 288 k-points, spin-polarised): 47 s on 16 vCPUs (AMD EPYC).", "Together these used 44 vCPU-minutes."]}}